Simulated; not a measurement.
{"formula": "MnCu5In2", "space_group": "P4/mmm", "property": "Bader charges", "method": {"name": "r²SCAN, with Bader's analysis of the density", "program": "our DFT code", "known_error": "In our tests on over 100 crystals, our DFT code's and VASP's mean charges of an element differed by 0.01 e in the median, and by about 0.3 e at most, in perchlorates, where our DFT code's match a calculation with all the electrons."}, "notes": ["Sites are numbered by element in the order of the structure's list, and are given only where an element's atoms differ by 0.05 e or more.", "A Bader charge is not an oxidation state: in a salt it's usually smaller, and in an alloy it also counts how the atoms share the space.", "Our own script averages the atoms' charges, and gives any maximum of the density on a bond between two like atoms of a non-metal or metalloid to those atoms.", "Electrons between the atoms, as in an electride, count as an atom's unless the density has a maximum there.", "The remaining notes are on the crystal's structure and ground state.", "r²SCAN can give a metal moments that are too large, or that the real one lacks, and can choose the wrong order."], "caution": "The crystal's structure or ground state is in some doubt; see the notes after the results.", "structure": {"cell": {"a": 4.362, "c": 6.008}, "sites": [["Mn", "1a", 0, 0, 0], ["Cu", "1d", 0.5, 0.5, 0.5], ["Cu", "4i", 0, 0.5, 0.2564], ["In", "1b", 0, 0, 0.5], ["In", "1c", 0.5, 0.5, 0]], "relaxed_in": "r²SCAN", "starting_structure": "a calculated one from the Open Quantum Materials Database"}, "values": {"mean_charges_e": {"Mn": 0.6, "Cu": -0.22, "In": 0.24}, "charges_of_unlike_sites_e": {"Cu1": -0.04, "Cu2": -0.26}, "mean_basin_volumes_Å3": {"Mn": 12.6, "Cu": 13.6, "In": 16.9}}, "ground_state": {"method": "r²SCAN", "program": "our DFT code", "energy_above_hull_meV_per_atom": 54, "magnetic_order": "antiferromagnetic"}, "notes_on_the_results": {"notes": ["The remaining notes are on the crystal's structure and ground state.", "Against the structure on which the magnetic orders were first compared, the lowest one's relaxation strains the crystal by up to 1.0%."]}, "run_times": {"this_property": ["Our DFT code, r²SCAN single point with Bader charges (16 atoms, 384 k-points, spin-polarised): 23 s on 16 vCPUs (AMD EPYC)."]}}